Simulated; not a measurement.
{"formula": "KMoBr6", "space_group": "C2/c", "property": "orbital make-up of the electronic states", "method": {"name": "r²SCAN+U+rVV10 (U = 2.7 eV on Mo), with Löwdin's projections of the states", "program": "our DFT code", "known_error": "In our tests on eleven compounds of Cr to Ni, VASP's U, which acts on other orbitals than our DFT code's, gave the d states 1 to 9 points more of the valence edge, in one made the lowest empty state another band's, and moved the d states' centre up by up to 0.4 eV and the anion's p down by up to 0.6 in the five where those were compared, while another choice of orbitals often changes a share by 10 to 60% of itself."}, "notes": ["Our DFT code projects the states on free atoms' orbitals, made orthogonal by Löwdin's method, and our own script averages over energy, so counts and shares are approximate.", "A shell's centre is the mean energy of the middle 80% of its filled states, over all its element's atoms, and its marks are the means around their 10% and 90% points. Its count includes its share of the bonds, so a formally empty shell has one too.", "Energies are from the Fermi level, and states are counted down to −17 eV. A shell may have gaps between its marks, so its centre is a mean and needn't be a level. Weight in a distant band can pull a mark far out, and the centre too.", "The U lowers the filled states of the shell that it acts on and raises the empty ones, so these figures depend on its size.", "Densities of states are of both spins, and are converged to about 5%, except beside narrow peaks and in dips. Those at the Fermi level are averaged over about 0.1 eV, so beside a steep edge they take in its tail.", "The empty d shell of K isn't projected on, though those of Ca, Sr and Ba are. So the other atoms' figures take in part of that weight, and can read up to about a fifth higher than they would beside one of those three.", "The rest of the states lies in shells that aren't named, such as most elements' outer s, or in no orbital, as between the atoms. Most metals' empty p shells aren't projected on, so their neighbours' counts and shares take in part of that weight.", "These states are calculated without spin–orbit coupling, which would split Br 4p.", "The remaining notes are on the crystal's structure and ground state.", "r²SCAN+U+rVV10 can choose the wrong magnetic order, or give one to a crystal that really has none."], "caution": "The crystal's structure or ground state is in some doubt; see the notes after the results.", "values": {"filled_shells": {"K 3p": {"electrons_per_atom": 6.0, "centre_eV": -12.12, "lower_mark_eV": -12.2, "upper_mark_eV": -12.1}, "Mo 4d": {"electrons_per_atom": 4.6, "centre_eV": null, "lower_mark_eV": null, "upper_mark_eV": -1.0}, "Br 4p": {"electrons_per_atom": 5.3, "centre_eV": -1.83, "lower_mark_eV": -3.7, "upper_mark_eV": -0.5}}, "states_at_the_fermi_level_per_eV_per_atom": 0.088, "mean_states_per_eV_per_atom_in_ranges_from_the_fermi_level": {"−1.5 to 0 eV": 1.36, "−0.3 to 0 eV": 0.42, "0 to 0.3 eV": 0.14, "0 to 1.5 eV": 0.17}, "shares_at_the_fermi_level_percent": {"Br 4p": 82, "Mo 4d": 16, "the rest": 1}, "states_at_the_fermi_level_per_eV_per_atom_of_its_element": {"Mo 4d": 0.11, "Br 4p": 0.096}}, "structure": {"cell": {"a": 9.834, "b": 8.652, "c": 11.628, "beta": 96.54}, "sites": [["K", "4e", 0, 0.5095, 0.25], ["Mo", "4c", 0.25, 0.25, 0], ["Br", "8f", 0.0176, 0.1679, 0.915], ["Br", "8f", 0.1752, 0.469, 0.5081], ["Br", "8f", 0.1854, 0.1987, 0.2017]], "relaxed_in": "r²SCAN+U+rVV10 (U = 2.7 eV on Mo)", "starting_structure": "a calculated one from the Alexandria database"}, "ground_state": {"method": "r²SCAN+U+rVV10", "program": "our DFT code", "energy_above_hull_meV_per_atom": 106, "magnetic_order": "ferromagnetic", "kind_of_order_is_decided_in_this_method": false}, "notes_on_the_results": {"notes": ["Part of Mo 4d lies far down, among the s bands, which pull its lower mark down to −6.9 eV, and can pull its centre too, which comes out at −3.31 eV, so neither is given as a value.", "Within 1.5 eV of the Fermi level the density of states, per eV and atom and averaged over about 0.1 eV, is highest (1.92) at −0.60 eV. It stays above half of that from −1.68 to −0.28 eV, which reaches beyond those 1.5 eV. Within 1.5 eV of the Fermi level it is lowest (0.000) at +1.45 eV.", "The remaining notes are on the crystal's structure and ground state.", "The magnetic order is undecided, since the lowest states are too close to rank with confidence.", "The electrons with a U may settle in several states, and this is the lowest that a search found in this cell.", "The crystal comes out as a metal with its U, which suits insulators: a U favours moments, and an order of charges or orbitals that would open a gap can be missed."]}, "run_times": {"this_property": ["Our DFT code, r²SCAN+U+rVV10 single point with density of states (16 atoms, 108 k-points, 600-point k-mesh for the density of states, spin-polarised): 3.5 min on 16 vCPUs (Intel Xeon)."]}}